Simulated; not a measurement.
{"formula": "Bi17W3O33", "space_group": "P1", "property": "surface energy and band edges", "of": {"face": "(1 0 0)", "terminations": ["O, with Bi (out of BiO) at 0.20 Å, O at 0.30 Å, O at 0.43 Å, 2 Bi at 0.54 Å, half a plane of O at 0.91 Å and O at 1.00 Å beneath it as cut", "O (out of 3 O), with O (out of BiO) at 0.78 Å and W at 1.39 Å beneath it as cut"]}, "method": {"name": "r²SCAN+U (U = 3 eV on W) on a slab", "program": "dft"}, "notes": ["The cut isn't flat, but goes round some atoms.", "The slab's two sides differ, so its energy and stress are their means, and any pair of numbers is in the order of the terminations.", "With a U, the d or f electrons at a face may have several states, and no other was sought.", "The slab is bare and stoichiometric. A learned potential (PET-OMat) chose its cut.", "The values leave out spin–orbit coupling.", "The remaining notes are on the crystal's structure and ground state.", "The gap in r²SCAN+U may be too narrow, but a U on Mo or W can also open a gap in a crystal that is really a metal.", "The magnetic orders were compared without spin–orbit coupling, which is strong on W, and can change which is lowest.", "r²SCAN+U can choose the wrong magnetic order, or give one to a crystal that really has none.", "A U can give moments to a compound with one d electron that really has none, as it does the metal SrVO₃, and VO₂, whose ions really pair."], "caution": "Some of these results are doubtful; see the notes after them.", "structure": {"cell": {"a": 10.248, "b": 10.281, "c": 10.488, "alpha": 108.45, "beta": 116.67, "gamma": 101.93}, "sites": [["Bi", "1a", 0, 0, 0], ["Bi", "1a", 0.0059, 0.9226, 0.3333], ["Bi", "1a", 0.1036, 0.8092, 0.6952], ["Bi", "1a", 0.1793, 0.6388, 0.3768], ["Bi", "1a", 0.2459, 0.5183, 0.7436], ["Bi", "1a", 0.2762, 0.3974, 0.0684], ["Bi", "1a", 0.3161, 0.2892, 0.4146], ["Bi", "1a", 0.391, 0.2175, 0.772], ["Bi", "1a", 0.42, 0.113, 0.1349], ["Bi", "1a", 0.463, 1.0036, 0.483], ["Bi", "1a", 0.5116, 0.8774, 0.8059], ["Bi", "1a", 0.5788, 0.799, 0.1825], ["Bi", "1a", 0.6782, 0.5944, 0.8863], ["Bi", "1a", 0.6939, 0.5003, 0.2271], ["Bi", "1a", 0.7636, 0.4007, 0.5805], ["Bi", "1a", 0.8085, 0.2874, 0.9508], ["Bi", "1a", 0.9617, 0.103, 0.628], ["W", "1a", 0.0973, 0.71, 0.0374], ["W", "1a", 0.5822, 0.6849, 0.5153], ["W", "1a", 0.8817, 0.2153, 0.2666], ["O", "1a", 0.0489, 0.3205, 0.481], ["O", "1a", 0.0471, 0.9932, 0.7696], ["O", "1a", 0.0584, 0.1342, 0.2449], ["O", "1a", 0.0882, 0.7981, 0.4812], ["O", "1a", 0.1814, 0.9092, 0.0403], ["O", "1a", 0.188, 0.3014, 0.8036], ["O", "1a", 0.218, 0.8287, 0.2884], ["O", "1a", 0.2394, 0.1967, 0.1379], ["O", "1a", 0.2739, 0.6521, 0.6224], ["O", "1a", 0.2702, 0.6756, 0.0602], ["O", "1a", 0.3156, 0.1234, 0.5075], ["O", "1a", 0.3429, 0.965, 0.8388], ["O", "1a", 0.4043, 0.4221, 0.7263], ["O", "1a", 0.3754, 0.5313, 0.3481], ["O", "1a", 0.4486, 0.8072, 0.5428], ["O", "1a", 0.4546, 0.3053, 0.0885], ["O", "1a", 0.4934, 0.7258, 0.9363], ["O", "1a", 0.5019, 0.2171, 0.3921], ["O", "1a", 0.4965, 0.5665, 0.1371], ["O", "1a", 0.5542, 0.1023, 0.7419], ["O", "1a", 0.6731, 0.4005, 0.7214], ["O", "1a", 0.6363, 0.6999, 0.7202], ["O", "1a", 0.6522, 0.3864, 0.9829], ["O", "1a", 0.6914, 0.8184, 0.4868], ["O", "1a", 0.7298, 0.2709, 0.2805], ["O", "1a", 0.6798, 0.5389, 0.4786], ["O", "1a", 0.7683, 0.1136, 0.0283], ["O", "1a", 0.7717, 0.7331, 0.2146], ["O", "1a", 0.8009, 0.0281, 0.2525], ["O", "1a", 0.9382, 0.8066, 0.0477], ["O", "1a", 0.9558, 0.3826, 0.225], ["O", "1a", 0.9741, 0.6189, 0.8162], ["O", "1a", 0.9893, 0.561, 0.0582]], "relaxed_in": "r²SCAN+U (U = 3 eV on W)", "starting_structure": "a calculated one from the Alexandria database", "slab": {"atoms": 159, "thickness_A": 25.0, "surface_cell": {"a": 10.28, "b": 10.49, "gamma": 108.4}}}, "values": {"mean_surface_energy_J_per_m2": null, "ionisation_energy_eV": null, "electron_affinity_eV": null}, "ground_state": {"method": "r²SCAN+U", "program": "dft", "energy_above_hull_meV_per_atom": 53, "magnetic_order": "ferromagnetic", "kind_of_order_is_decided_in_this_method": false}, "notes_on_the_results": {"notes": ["Those differ slightly, which adds to the error of any difference between the runs, and can by itself fail a check.", "As cut, the slab has an electric field inside, from a polar cut or from charge that passes between its sides, and it wasn't relaxed. Another termination of this face needn't have one. Such a field tilts a slab's levels, and makes its energy depend on its thickness. So its figures are unreliable, and none is given as a value.", "The cut breaks 6.8 Bi–O (2.23 to 2.57 Å) and 1.0 W–O (2.21 Å) bonds per nm², besides 4.9 Bi–O (2.94 to 3.28 Å) contacts, for the two new faces together.", "The remaining notes are on the crystal's structure and ground state.", "The crystal's relaxation moved far from the starting structure.", "The magnetic order is undecided, since the lowest states are too close to rank with confidence. The spins lie 10.2 Å or more apart and hardly couple, so they would be paramagnetic at all but the lowest temperatures.", "The ground state's band edges weren't searched for again with spin–orbit coupling, so its gap with that may be too wide."], "on_the_method": {"known_error": "None applies, since it gives no value."}}, "run_times": {"this_property": ["The learned potential PET-OMat, first guess at the structure, which DFT may not use (53 atoms): 19 s on 4 vCPUs (AMD EPYC).", "The learned potential PET-OMat, screening and relaxations of candidate slabs, 8 runs: from 9 s (at most 96 atoms) to 16 min (at most 200 atoms, 14 faces) on 16 vCPUs, summing to 26 min.", "r²SCAN+U single point, 12 runs (spin-polarised): from 21 s (53 atoms, 12 k-points) to 22 min (159 atoms, 9 k-points, cell with vacuum) on 16 vCPUs, summing to 80 min.", "r²SCAN+U single point, 8 runs (spin-polarised): from 9.2 min (53 atoms, 288 k-points) to 92 min (159 atoms, 36 k-points, cell with vacuum) on 32 vCPUs (Intel Xeon), summing to 4.5 h.", "r²SCAN+U single point, out of memory (159 atoms, 36 k-points, spin-polarised, cell with vacuum): 25 s on 32 vCPUs (Intel Xeon).", "r²SCAN+U relaxation in a fixed cell, 3 runs (spin-polarised): from 2.4 min (53 atoms, 12 k-points, 9 steps) to 14 min (106 atoms, 4 k-points, cell with vacuum, 12 steps) on 16 vCPUs (Intel Xeon), summing to 23 min.", "r²SCAN+U relaxation in a fixed cell (159 atoms, 9 k-points, spin-polarised, cell with vacuum, 24 steps): 46 min on 32 vCPUs (Intel Xeon).", "r²SCAN+U single point with band energies, 2 runs (spin-polarised): 37 s (53 atoms, 8 k-points, bands at 1 k-point) and 31 min (159 atoms, 9 k-points, bands at 14 k-points, cell with vacuum) on 16 vCPUs (Intel Xeon).", "r²SCAN+U single point (159 atoms, 4 k-points, spin-polarised, cell with vacuum): 44 min on 32 vCPUs (Intel Xeon).", "HSE06 single point with band energies, 2 runs (53 atoms, 8 k-points, bands at 3 k-points, spin-polarised): 2.8 to 4.5 min each on 32 vCPUs.", "PBEsol+U single point, 2 runs (53 atoms, 8 k-points, spin-polarised): 19 s each on 16 vCPUs (AMD EPYC).", "PBEsol+U search for the lowest filling of the orbitals (53 atoms, 8 k-points, spin-polarised, light settings): 3.1 min on 16 vCPUs (AMD EPYC).", "Together these used 242 vCPU-hours.", "These runs were for 6 cuts of its faces together."]}}